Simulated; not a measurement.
{"formula": "Y3ScAl4", "space_group": "P4/mmm", "property": "surface energy and work function", "of": {"face": "(1 0 1)", "terminations": ["Al, with Y at 0.37 Å and Al at 0.74 Å beneath it as cut", "Y, with Al at 0.38 Å and Sc at 0.82 Å beneath it as cut"]}, "method": {"name": "r²SCAN on a slab", "program": "dft", "known_error": "In our r²SCAN tests, work functions were 0.2 eV too low on average and up to 0.7 (37 faces of 16 crystals), and five elements' mean surface energies within 21% of measurement; compounds' are untested."}, "notes": ["The surface stress is rough: in our test on one face of a metal, it went from 0.8 to 1.9 N/m with the mesh and the thickness.", "The cut breaks 23.1 Y–Al (3.11 to 3.14 Å), 7.7 Sc–Al (2.93 Å), 5.8 Y–Y (3.54 Å) and 1.9 Sc–Sc (3.54 Å) bonds per nm², for the two new faces together.", "The slab's two sides differ, so its energy and stress are their means, and any pair of numbers is in the order of the terminations.", "The slab is bare and stoichiometric. A learned potential (PET-OMat) chose its cut and starting positions, from which r²SCAN relaxed it, with its middle held. A reconstruction may have been missed, and no other thickness was tried."], "structure": {"cell": {"a": 3.537, "c": 14.27}, "sites": [["Y", "1a", 0, 0, 0], ["Y", "2g", 0, 0, 0.2597], ["Sc", "1b", 0, 0, 0.5], ["Al", "2h", 0.5, 0.5, 0.1302], ["Al", "2h", 0.5, 0.5, 0.3925]], "relaxed_in": "r²SCAN", "starting_structure": "a calculated one from the Alexandria database", "slab": {"atoms": 24, "thickness_A": 10.3, "surface_cell": {"a": 3.54, "b": 14.7, "gamma": 90.0}}}, "values": {"mean_surface_energy_J_per_m2": 1.45, "work_function_eV": [3.48, 3.4], "mean_tensile_surface_stress_averaged_over_directions_N_per_m": 0.9, "outer_atoms_move_out_from_slab_middle_A": [{"Al": -0.21}, {"Y": -0.07}]}, "ground_state": {"method": "r²SCAN", "program": "dft", "energy_above_hull_meV_per_atom": 42, "magnetic_order": "none"}, "notes_on_the_results": {"notes": ["Another cut of this face gives 1.48 J/m², as the mean of its two sides.", "Another cut of this face gives 1.45 J/m²."]}, "run_times": {"this_property": ["The learned potential PET-OMat, first guess at the structure, which DFT may not use (8 atoms): 12 s on 4 vCPUs (AMD EPYC).", "The learned potential PET-OMat, screening and relaxations of candidate slabs, 3 runs (at most 112 atoms): from 39 s (1 face) to 3.7 min (15 faces) on 16 vCPUs, summing to 5.0 min.", "r²SCAN relaxation in a fixed cell, 2 runs (8 atoms, 121 k-points, cell with vacuum, 4 steps): 43 to 47 s each on 4 vCPUs (AMD EPYC).", "r²SCAN relaxation in a fixed cell, 5 runs (cell with vacuum): from 39 s (24 atoms, 33 k-points, 4 steps) to 2.5 min (48 atoms, 22 k-points, 6 steps) on 16 vCPUs (Intel Xeon), summing to 6.6 min.", "r²SCAN single point, 5 runs (8 atoms): from 31 s (1,280 k-points) to 67 s (1,216 k-points) on 4 vCPUs (AMD EPYC), summing to 3.9 min.", "r²SCAN single point, 6 runs: from 47 s (16 atoms, 608 k-points) to 1.8 min (48 atoms, 32 k-points, cell with vacuum) on 16 vCPUs (Intel Xeon), summing to 6.5 min.", "Together these used 5.2 vCPU-hours.", "These runs were for 7 cuts of its faces together."]}}